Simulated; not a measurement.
{"formula": "Mg(NO3)2", "space_group": "Pa-3", "property": "surface energy and band edges", "of": {"face": "(1 0 0)", "termination": "O, with NO at 0.89 Å beneath it as cut"}, "method": {"name": "r²SCAN on a slab, with HSE06 for the band edges that are marked so", "program": "dft", "known_error": "In our tests on ten faces, ionisation energies were on average 0.4 eV off in HSE06 and 0.8 in r²SCAN, and up to 1.1 and 1.7 too low (MgO), and seven faces' affinities 0.3 and 0.4 eV off on average, and up to 0.9 and 1.2; the surface energy is untested."}, "notes": ["The band edges are the crystal's own, and leave out the face's states in the gap.", "The cut isn't flat, but goes round some atoms.", "The cut breaks 7.0 Mg–O (2.09 Å) bonds per nm², for the two new faces together.", "The slab is bare and stoichiometric. A learned potential (PET-OMat) chose its cut and starting positions, from which r²SCAN relaxed it, with its middle held. A reconstruction may have been missed.", "The remaining notes are on the crystal's structure and ground state.", "The gap in r²SCAN is typically 20 to 30% too narrow, by our tests."], "values": {"surface_energy_J_per_m2": 0.4, "ionisation_energy_eV": 9.23, "electron_affinity_eV": 4.81, "ionisation_energy_hse06_eV": 10.26, "electron_affinity_hse06_eV": 4.31, "gap_at_face_eV": 3.29, "filled_surface_states_above_valence_top_eV": 1.13, "tensile_surface_stress_averaged_over_directions_N_per_m": 0.5, "outer_atoms_move_out_from_slab_middle_A": {"O": 0.06}}, "structure": {"cell": {"a": 7.552}, "sites": [["Mg", "4a", 0, 0, 0], ["N", "8c", 0.3227, 0.3227, 0.3227], ["O", "24d", 0.0617, 0.705, 0.3243]], "relaxed_in": "r²SCAN", "starting_structure": "a calculated one from the Materials Project", "slab": {"atoms": 108, "thickness_A": 22.7, "surface_cell": {"a": 7.55, "b": 7.55, "gamma": 90.0}}}, "ground_state": {"method": "r²SCAN", "program": "dft", "energy_above_hull_meV_per_atom": 0, "magnetic_order": "none"}, "notes_on_the_results": {"notes": ["Another cut of this face gives 0.48 J/m².", "The remaining notes are on the crystal's structure and ground state.", "An estimate puts this formula's other structure higher. It rests on a stored DFT result in the DFT code's r²SCAN+rVV10, shifted by a fit to the scale of the DFT code's r²SCAN. Only the shift depends on a structure that a learned potential relaxed."]}, "run_times": {"this_property": ["The learned potential PET-OMat, first guess at the structure, which DFT may not use (36 atoms): 13 s on 4 vCPUs (AMD EPYC).", "The learned potential PET-OMat, screening and relaxations of candidate slabs, 4 runs: from 2.2 min (at most 128 atoms, 1 face) to 14 min (at most 200 atoms, 5 faces) on 16 vCPUs (Intel Xeon), summing to 23 min.", "r²SCAN relaxation in a fixed cell, 8 runs (cell with vacuum): from 23 s (108 atoms, 4 k-points, 6 steps) to 78 s (108 atoms, 6 k-points, 15 steps) on 16 vCPUs, summing to 5.8 min.", "r²SCAN single point, 11 runs (cell with vacuum): from 9 s (108 atoms, 4 k-points) to 32 s (108 atoms, 9 k-points) on 16 vCPUs, summing to 3.5 min.", "r²SCAN single point, 4 runs: from 9 s (36 atoms, 24 k-points) to 25 s (72 atoms, 4 k-points, cell with vacuum) on 4 vCPUs, summing to 69 s.", "r²SCAN single point with band energies, 4 runs (cell with vacuum): from 64 s (108 atoms, 6 k-points, bands at 14 k-points) to 1.7 min (180 atoms, 4 k-points, bands at 6 k-points) on 16 vCPUs, summing to 5.3 min.", "r²SCAN single point with band energies (36 atoms, 3×3×3 k-mesh, bands at 1 k-point): 10 s on 4 vCPUs (Intel Xeon).", "HSE06 single point with band energies (36 atoms, 3×3×3 k-mesh, bands at 1 k-point): 18 s on 16 vCPUs (Intel Xeon).", "HSE06 single point, 4 runs (4 k-points, cell with vacuum): from 44 s to 1.9 min (both of those: 72 atoms) on 16 vCPUs, summing to 6.0 min.", "Together these used 12 vCPU-hours.", "These runs were for 4 cuts of its faces together."]}}